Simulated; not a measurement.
{"material": "amorphous Si₆₀La₁₉Al₁₁B₁₀ oxynitride with 53% N", "family": "silicate glasses and oxynitrides", "design": {"base": "Si", "second": "Al", "second_percent": 11, "third": "La", "third_percent": 19, "fourth": "B", "fourth_percent": 10, "nitrogen": 53}, "nominal_atomic_percent": {"Al": 4.54, "B": 4.13, "La": 7.84, "N": 31.13, "O": 27.6, "Si": 24.76}, "method": "One cell of this glass, which learned potentials quenched from the melt and DFT then relaxed. One cell's values scatter about the glass's. Springs kept the hot anions from pairing. So fast a quench leaves more disorder than a real glass has, and the composition may really crystallise or unmix. VASP then calculated the cells in r²SCAN+rVV10 at one k-point, without spin. A cell counts as relaxed if no force is over 0.15 eV/Å. A learned potential proposes how the ions follow a strain or a field, and directions in which it slides are pinned. That can leave one cell's modulus a fifth too high. The moduli are Voigt's averages, an upper bound. Neighbours are counted within 1.32 times the cation's usual distance to its three nearest anions, and their means are over the cations. The mean bond length averages each kind of bond's median. The formation energy is from the elements' crystals and molecules, whose runs had their own cutoff and k-meshes, with no correction. The electrons' responses are plain r²SCAN's. The spectrum is of independent electrons on a finer mesh, with the empty bands raised by HSE06's shift. Tauc's line is fitted where α is 30,000 to 200,000 per cm, and no gap is given where it ends well below the cells' lowest transitions. The index is at 633 nm, from ε∞ in a finite field, with that spectrum's dispersion.", "check_against_measurements": {"summary": "Against measurements on dense films and bulk glasses of oxides and oxynitrides, this method's mean error, and its root-mean-square error in a change, were: density 1% low and 5% (45 cases); Young's modulus 18% low and 21% (29 cases); index 1% high and 3% (34 cases); dielectric constant κ 3% low and 37% (76 cases); Tauc gap 13% low and 23% (31 cases, and 1 with no value). Over amorphous materials of all sorts, they were 1% high and 2% for 50 bond lengths, and 1% high and 13% for 53 coordination numbers. No formation energy or thermal conductivity was compared.", "properties": {"density": {"bar": "met", "least_change_taken_as_resolved": "12%"}, "Young's modulus": {"bar": "missed, with an error in a change of 21% (23% among films), against a bar of 11% and 64% for predicting no change", "least_change_taken_as_resolved": "26%"}, "refractive index": {"bar": "missed, with an error in a change of 4.1% among films, against a bar of 3.5% and 19% for predicting no change", "least_change_taken_as_resolved": "7%"}, "dielectric constant κ": {"bar": "missed, with an error in a change of 37% (45% among films), against a bar of 15% and 90% for predicting no change", "least_change_taken_as_resolved": "45%"}, "Tauc gap": {"bar": "missed, with an error in a change of 23%, against a bar of 9% and 39% for predicting no change", "least_change_taken_as_resolved": "26%"}, "mean bond length": {"bar": "missed, with an error in a change of 2.7% among films, against a bar of 2% and 22% for predicting no change", "least_change_taken_as_resolved": "4%"}, "mean coordination number": {"bar": "missed, with an error in a change of 13% (15% among films), against a bar of 10% and 69% for predicting no change", "least_change_taken_as_resolved": "17%"}}}, "atoms_in_the_cell": {"Al": 4, "B": 4, "La": 8, "N": 30, "O": 27, "Si": 24}, "density_g_per_cm3": 3.758, "youngs_modulus_gpa": 131.15, "mean_coordination": 4.6, "mean_bond_length_angstrom": 1.996, "formation_energy_ev_per_atom": -2.117, "bulk_modulus_gpa": 100.774, "shear_modulus_gpa": 51.107, "failures": [], "structure_from_the_learned_potential": {"cubic_cell_side_angstrom": 10.716, "positions_angstrom": {"Al": [[9.091, 7.821, 9.962], [9.348, 0.708, 6.057], [5.478, 3.849, 4.599], [4.492, 10.526, 7.668]], "B": [[4.336, 10.578, 2.01], [0.233, 7.664, 3.793], [10.1, 3.292, 4.694], [6.35, 8.996, 1.183]], "La": [[2.364, 5.127, 3.561], [0.457, 2.269, 8.7], [7.55, 6.915, 2.793], [9.291, 3.101, 1.658], [9.967, 6.857, 6.379], [2.956, 8.646, 10.248], [6.985, 2.783, 8.469], [5.1, 9.293, 4.827]], "N": [[7.068, 1.712, 1.899], [3.625, 7.661, 5.807], [3.376, 9.212, 8.158], [7.347, 0.872, 9.974], [2.557, 2.056, 10.026], [7.063, 4.638, 1.475], [7.261, 9.628, 1.884], [1.485, 0.151, 3.966], [6.596, 5.32, 9.305], [5.412, 2.626, 0.121], [1.188, 4.637, 8.549], [3.387, 0.408, 6.137], [4.94, 3.372, 2.885], [2.876, 2.531, 4.439], [7.903, 4.6, 7.055], [7.686, 7.304, 7.154], [9.241, 2.54, 5.573], [3.487, 9.41, 2.276], [3.878, 6.308, 10.0], [1.373, 6.806, 10.542], [8.416, 0.144, 4.158], [8.25, 9.181, 8.98], [4.138, 3.92, 8.718], [5.404, 8.16, 0.75], [8.89, 9.558, 6.333], [2.356, 4.405, 1.16], [2.418, 1.893, 2.095], [9.582, 8.009, 4.036], [5.256, 5.958, 7.391], [0.274, 2.97, 3.642]], "O": [[7.165, 4.146, 4.451], [7.154, 8.428, 4.549], [8.628, 3.896, 10.192], [1.12, 8.349, 2.983], [4.616, 5.352, 4.752], [9.451, 0.521, 1.717], [9.641, 4.683, 4.795], [4.578, 0.668, 3.118], [8.869, 1.098, 7.889], [0.345, 2.658, 0.41], [1.155, 10.232, 1.206], [6.123, 9.811, 7.107], [10.119, 0.257, 9.949], [5.236, 7.469, 3.311], [4.929, 0.125, 0.808], [9.796, 8.763, 0.554], [5.029, 2.714, 5.915], [10.035, 6.765, 8.851], [4.791, 1.285, 8.614], [2.472, 2.725, 7.112], [0.77, 6.559, 4.402], [3.19, 6.748, 1.797], [2.878, 5.17, 6.507], [8.301, 6.597, 0.298], [1.537, 7.231, 7.78], [0.485, 0.8, 6.376], [1.463, 9.111, 6.102]], "Si": [[1.783, 9.759, 2.673], [1.494, 1.843, 3.568], [4.114, 2.443, 9.613], [8.592, 0.089, 9.21], [4.887, 5.461, 9.026], [0.889, 6.268, 9.041], [2.659, 4.227, 7.815], [8.317, 3.991, 5.586], [7.989, 0.311, 2.546], [3.823, 2.154, 3.036], [2.67, 5.85, 0.376], [2.583, 8.271, 7.008], [7.629, 8.966, 7.39], [6.075, 3.285, 1.635], [7.636, 5.14, 10.64], [3.512, 2.102, 5.972], [6.26, 1.132, 0.445], [4.358, 7.841, 2.044], [1.704, 10.66, 5.712], [6.959, 5.904, 7.626], [1.961, 2.827, 0.702], [4.177, 6.123, 6.126], [8.574, 9.24, 4.685], [10.304, 10.247, 0.711]]}}, "structure_relaxed_by_dft": {"cubic_cell_side_angstrom": 10.721, "positions_angstrom": {"Al": [[9.101, 7.825, 9.964], [9.355, 0.715, 6.059], [5.498, 3.838, 4.614], [4.502, 10.526, 7.694]], "B": [[4.326, 10.59, 1.99], [0.23, 7.666, 3.755], [10.13, 3.306, 4.695], [6.335, 9.018, 1.161]], "La": [[2.39, 5.108, 3.566], [0.449, 2.26, 8.697], [7.516, 6.939, 2.76], [9.306, 3.107, 1.649], [10.012, 6.962, 6.37], [2.874, 8.629, 10.253], [6.962, 2.797, 8.466], [5.101, 9.312, 4.821]], "N": [[7.064, 1.731, 1.898], [3.624, 7.678, 5.831], [3.356, 9.239, 8.198], [7.364, 0.894, 9.974], [2.557, 2.062, 10.025], [7.083, 4.647, 1.473], [7.246, 9.65, 1.874], [1.479, 0.139, 3.984], [6.598, 5.321, 9.316], [5.419, 2.639, 0.115], [1.185, 4.627, 8.539], [3.381, 0.382, 6.156], [4.941, 3.38, 2.895], [2.89, 2.513, 4.46], [7.858, 4.583, 7.043], [7.711, 7.296, 7.131], [9.286, 2.548, 5.586], [3.47, 9.423, 2.232], [3.839, 6.289, 10.008], [1.334, 6.754, 10.585], [8.422, 0.164, 4.155], [8.262, 9.182, 8.974], [4.149, 3.926, 8.711], [5.422, 8.126, 0.757], [8.893, 9.553, 6.322], [2.37, 4.38, 1.183], [2.437, 1.872, 2.105], [9.587, 8.013, 4.021], [5.259, 6.007, 7.422], [0.304, 2.998, 3.638]], "O": [[7.19, 4.084, 4.432], [7.153, 8.46, 4.521], [8.658, 3.91, 10.183], [1.109, 8.366, 2.95], [4.654, 5.35, 4.785], [9.435, 0.525, 1.708], [9.642, 4.709, 4.795], [4.598, 0.654, 3.118], [8.855, 1.098, 7.878], [0.352, 2.636, 0.423], [1.139, 10.282, 1.214], [6.123, 9.8, 7.115], [10.126, 0.26, 9.938], [5.193, 7.486, 3.328], [4.94, 0.132, 0.794], [9.821, 8.774, 0.539], [5.045, 2.696, 5.931], [10.036, 6.763, 8.85], [4.795, 1.289, 8.619], [2.471, 2.72, 7.121], [0.782, 6.554, 4.354], [3.188, 6.735, 1.803], [2.89, 5.176, 6.513], [8.314, 6.605, 0.293], [1.566, 7.242, 7.846], [0.488, 0.791, 6.395], [1.441, 9.092, 6.142]], "Si": [[1.778, 9.778, 2.671], [1.508, 1.839, 3.581], [4.117, 2.457, 9.618], [8.589, 0.093, 9.204], [4.884, 5.474, 9.043], [0.876, 6.238, 9.066], [2.664, 4.226, 7.818], [8.332, 3.983, 5.587], [7.969, 0.324, 2.545], [3.84, 2.145, 3.05], [2.654, 5.826, 0.398], [2.594, 8.277, 7.042], [7.635, 8.956, 7.385], [6.084, 3.295, 1.642], [7.653, 5.142, 10.641], [3.519, 2.081, 5.993], [6.269, 1.142, 0.439], [4.346, 7.847, 2.032], [1.697, 10.642, 5.728], [6.964, 5.911, 7.628], [1.971, 2.804, 0.713], [4.191, 6.14, 6.142], [8.583, 9.259, 4.665], [10.3, 10.271, 0.707]]}}, "run_times": ["melt and quench on the learned potential PET-MAD-S 1.6 (with VASP's single points, to correct its pressure), 6 runs (97 to 102 atoms): 6,629 to 8,364 s each on 4 vCPUs (AMD EPYC).", "r²SCAN+rVV10 relaxation in VASP, 6 runs (97 to 102 atoms): 216 to 596 s each on 16 vCPUs (AMD EPYC, Intel Xeon).", "r²SCAN response to a field in VASP, 4 runs (97 to 102 atoms): 894 to 2,101 s each on 16 vCPUs (AMD EPYC, Intel Xeon).", "r²SCAN+rVV10 force constants in VASP, 4 runs (97 to 102 atoms): 785 to 806 s each on 16 vCPUs (AMD EPYC).", "r²SCAN+rVV10 elastic constants in VASP, 6 runs (97 to 102 atoms): 825 to 1,651 s each on 16 vCPUs (AMD EPYC).", "HSE06 levels in VASP, 4 runs (97 to 102 atoms): 147 to 437 s each on 16 vCPUs (AMD EPYC, Intel Xeon).", "r²SCAN optical spectrum in VASP, 4 runs (97 to 102 atoms): 871 to 1,036 s each on 16 vCPUs (AMD EPYC)."]}